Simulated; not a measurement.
{"formula": "C14H34B18CoOS4", "space_group": "P1", "property": "Bader charges", "method": {"name": "r²SCAN+rVV10, with Bader's analysis of the density", "program": "our DFT code", "known_error": "In our tests on over 100 crystals, our DFT code's and VASP's mean charges of an element differed by 0.01 e in the median, and by about 0.3 e at most, in perchlorates, where our DFT code's match a calculation with all the electrons."}, "notes": ["Sites are numbered by element in the order of the structure's list, and are given only where an element's atoms differ by 0.05 e or more.", "A Bader charge is not an oxidation state: in a salt it's usually smaller, and in an alloy it also counts how the atoms share the space.", "Our own script averages the atoms' charges, and gives any maximum of the density on a bond between two like atoms of a non-metal or metalloid to those atoms.", "The remaining notes are on the crystal's structure and ground state.", "r²SCAN+rVV10 can choose the wrong magnetic order, or give one to a crystal that really has none."], "caution": "The crystal's structure or ground state is in some doubt; see the notes after the results.", "values": {"mean_charges_e": {"Co": 0.52, "H": -0.26, "B": 0.79, "C": -0.44, "O": -1.41, "S": 0.36}, "charges_of_unlike_sites_e": {"H1": -0.62, "H2": -0.62, "H3": 0.05, "H4": -0.63, "H5": -0.61, "H6": 0.12, "H7": 0.11, "H8": -0.61, "H9": 0.05, "H10": 0.15, "H11": 0.05, "H12": 0.07, "H13": 0.15, "H14": -0.62, "H15": -0.61, "H16": 0.07, "H17": 0.07, "H18": 0.06, "H19": 0.58, "H20": 0.07, "H21": -0.62, "H22": -0.62, "H23": 0.07, "H24": -0.63, "H25": 0.06, "H26": 0.05, "H27": -0.62, "H28": -0.63, "H29": -0.62, "H30": -0.61, "H31": 0.05, "H32": -0.62, "H33": -0.63, "H34": -0.61, "B1": 0.56, "B2": 0.9, "B3": 0.89, "B4": 0.92, "B5": 0.65, "B6": 1.06, "B7": 0.88, "B8": 1.05, "B9": 0.51, "B10": 0.83, "B11": 0.53, "B12": 0.6, "B13": 0.58, "B14": 0.94, "B15": 0.88, "B16": 0.65, "B17": 0.92, "B18": 0.91, "C1": -1.21, "C2": -1.2, "C3": -1.23, "C4": -1.22, "C5": 0.01, "C6": -0.14, "C7": 0.0, "C8": -0.14, "C9": -0.36, "C10": -0.35, "C11": -0.15, "C12": 0.0, "C13": -0.14, "C14": 0.0}, "mean_basin_volumes_Å3": {"Co": 8.7, "H": 8.5, "B": 5.9, "C": 10.2, "O": 16.3, "S": 25.2}}, "structure": {"cell": {"a": 6.908, "b": 9.574, "c": 10.955, "alpha": 73.13, "beta": 84.73, "gamma": 76.43}, "sites": [["Co", "1a", -0.0021, -0.0002, 0.0018], ["H", "1a", 0.0238, 0.2077, 0.2909], ["H", "1a", 0.0646, 0.3073, 0.639], ["H", "1a", 0.1079, 0.6076, 0.6002], ["H", "1a", 0.1464, 0.6942, 0.1027], ["H", "1a", 0.1613, 0.8875, 0.4674], ["H", "1a", 0.1726, 0.1859, 0.0516], ["H", "1a", 0.2357, 0.8285, 0.883], ["H", "1a", 0.2853, 0.9946, 0.6444], ["H", "1a", 0.243, 0.3062, 0.4447], ["H", "1a", 0.2725, 0.1025, 0.847], ["H", "1a", 0.2872, 0.4423, 0.6008], ["H", "1a", 0.3239, 0.6173, 0.5022], ["H", "1a", 0.3778, 0.9238, 0.049], ["H", "1a", 0.4093, 0.7128, 0.2851], ["H", "1a", 0.4261, 0.0308, 0.2408], ["H", "1a", 0.3987, 0.1462, 0.4128], ["H", "1a", 0.4887, 0.2416, 0.5031], ["H", "1a", 0.5141, 0.7645, 0.4895], ["H", "1a", 0.5583, 0.1117, 0.0524], ["H", "1a", 0.6212, 0.8482, 0.5824], ["H", "1a", 0.5762, 0.9821, 0.7461], ["H", "1a", 0.6192, 0.3033, 0.7019], ["H", "1a", 0.677, 0.3899, 0.4876], ["H", "1a", 0.7069, 0.8625, 0.1626], ["H", "1a", 0.7263, 0.5593, 0.384], ["H", "1a", 0.7572, 0.6836, 0.5485], ["H", "1a", 0.7348, 0.9912, 0.3753], ["H", "1a", 0.7516, 0.2036, 0.1143], ["H", "1a", 0.8399, 0.7772, 0.96], ["H", "1a", 0.8542, 0.1128, 0.5342], ["H", "1a", 0.8922, 0.3875, 0.3877], ["H", "1a", 0.9118, 0.3082, 0.8908], ["H", "1a", 0.9803, 0.6775, 0.3715], ["H", "1a", 0.9962, 0.7924, 0.7089], ["B", "1a", 0.0141, 0.7909, 0.3018], ["B", "1a", 0.0023, 0.2024, 0.701], ["B", "1a", 0.0379, 0.0953, 0.262], ["B", "1a", 0.1001, 0.8008, 0.1426], ["B", "1a", 0.1211, 0.911, 0.359], ["B", "1a", 0.1319, 0.0219, 0.6994], ["B", "1a", 0.2617, 0.807, 0.2584], ["B", "1a", 0.2763, 0.9931, 0.2357], ["B", "1a", 0.7257, 0.011, 0.7684], ["B", "1a", 0.7283, 0.0823, 0.903], ["B", "1a", 0.7512, 0.1984, 0.7421], ["B", "1a", 0.8556, 0.9007, 0.1723], ["B", "1a", 0.8729, 0.9712, 0.3043], ["B", "1a", 0.8701, 0.8955, 0.901], ["B", "1a", 0.8743, 0.0912, 0.1472], ["B", "1a", 0.8853, 0.0885, 0.6441], ["B", "1a", 0.9109, 0.1992, 0.8594], ["B", "1a", 0.9623, 0.9037, 0.7419], ["C", "1a", 0.1046, 0.9165, 0.8533], ["C", "1a", 0.1192, 0.0908, 0.1128], ["C", "1a", 0.1275, 0.0867, 0.8305], ["C", "1a", 0.2454, 0.9274, 0.1105], ["C", "1a", 0.2676, 0.5606, 0.5948], ["C", "1a", 0.374, 0.5773, 0.7], ["C", "1a", 0.3968, 0.2568, 0.4227], ["C", "1a", 0.4734, 0.3514, 0.3031], ["C", "1a", 0.4826, 0.5272, 0.9303], ["C", "1a", 0.5046, 0.4785, 0.0617], ["C", "1a", 0.5224, 0.6514, 0.6894], ["C", "1a", 0.6078, 0.7414, 0.5709], ["C", "1a", 0.6211, 0.4264, 0.2906], ["C", "1a", 0.7348, 0.4412, 0.3936], ["O", "1a", 0.5417, 0.1159, 0.965], ["S", "1a", 0.3079, 0.4844, 0.8536], ["S", "1a", 0.3598, 0.3687, 0.1626], ["S", "1a", 0.6277, 0.6387, 0.8311], ["S", "1a", 0.68, 0.523, 0.1365]], "relaxed_in": "r²SCAN+rVV10", "starting_structure": "a measured one from the Crystallography Open Database"}, "ground_state": {"method": "r²SCAN+rVV10", "program": "our DFT code", "energy_above_hull_meV_per_atom": 202, "magnetic_order": "ferromagnetic", "kind_of_order_is_decided_in_this_method": false}, "notes_on_the_results": {"notes": ["The remaining notes are on the crystal's structure and ground state.", "Its volume ends 6% smaller than in the measured structure from which it began. The calculation leaves out thermal and zero-point expansion.", "In r²SCAN+rVV10, a gap as narrow as this crystal's is often half the real one, or less."]}, "run_times": {"this_property": ["Our DFT code, r²SCAN+rVV10 single point with Bader charges (72 atoms, 72 k-points, spin-polarised): 4.8 min on 16 vCPUs (Intel Xeon)."]}}